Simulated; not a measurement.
{"formula": "ScSbSe3", "space_group": "P2_1/m", "property": "point defect", "of": {"defect": "Sc on Sb's site"}, "method": {"name": "r²SCAN+rVV10 supercell at one k-point, searched from several starting structures in PBEsol, corrected for its size, and set against HSE06's band edges", "program": "VASP 6.6.1, with our DFT code for the band edges and the permittivity, and pydefect 0.10.1 for the correction", "known_error": "This sort of defect wasn't checked systematically, but donors' levels deeper than 0.1 eV were 0.4 eV from measured ones on average, and anion vacancies' 0.6 eV; formation energies were 0.5 eV off for Schottky and Frenkel pairs, nearly all in halides, and a like calculation of neutral oxygen vacancies was 0.8 eV off."}, "notes": ["Charges from +2 to −2 were calculated, in a supercell of 50 atoms whose images lie 10.5 Å apart. There, at one mean-value k-point, away from Γ, VASP relaxed 17 defect structures with PBEsol, and then, with r²SCAN+rVV10, the best at each charge that the defect held. A relaxation stops, often at its first step in the second functional, once it is predicted to gain under 4 meV more in the first or 8 meV in the second, and that gain is counted. One that runs out of steps may have up to 50 meV left. The size correction (after Kumagai and Oba) uses a static permittivity of 8 to 26 by axis.", "Where Sc has a partly filled d or f shell, its levels are less sure, since r²SCAN misplaces such a shell.", "An electron that might trap itself beside it wasn't sought. Only the nearest neighbours are listed, so longer bonds may be left out.", "The remaining notes are on the crystal's structure and ground state.", "Without spin–orbit coupling, a narrow gap in r²SCAN+rVV10 of a compound of Sb, Te, Hg or Tl can be too wide as well as too narrow."], "caution": "Some of these results are doubtful; see the notes after them.", "structure": {"cell": {"a": 7.007, "b": 3.888, "c": 9.657, "beta": 89.94}, "sites": [["Sc", "2e", 0.0688, 0.25, 0.326], ["Sb", "2e", 0.4195, 0.25, 0.7017], ["Se", "2e", 0.0876, 0.25, 0.8323], ["Se", "2e", 0.397, 0.25, 0.1587], ["Se", "2e", 0.7772, 0.25, 0.5095]], "relaxed_in": "r²SCAN+rVV10", "starting_structure": "a calculated one from the Alexandria database"}, "values": {"host_band_gap_eV": 1.13, "stable_charges": [0], "transition_levels": [], "formation_energy_with_fermi_level_at_valence_band_top_eV": {"0": 0.23}, "formation_energy_with_fermi_level_in_mid_gap_eV": 0.23, "growth_for_these_energies": {"favours_the_defect": "most", "chemical_potentials_from_elements_at_0_K_eV": {"Sc": -4.22, "Sb": 0.0}, "in_equilibrium_with": ["the phases into which the crystal would decompose, in its place", "solid Sb₂Se₃ from the Materials Project", "solid Sc₂Se₃ from the Materials Project"]}}, "ground_state": {"method": "r²SCAN+rVV10", "program": "our DFT code", "energy_above_hull_meV_per_atom": 27, "magnetic_order": "none"}, "notes_on_the_results": {"notes": ["Aligned by the mean electrostatic potential, HSE06's valence-band top lies 0.10 eV below r²SCAN+rVV10's, and its conduction-band bottom 0.26 eV above r²SCAN+rVV10's, whose gap is 0.78 eV with the supercell's settings. These values leave out spin–orbit coupling, which narrows the ground state's gap by 0.04 eV. Unless it is said below, a deep level stays put while those edges move, so its depth changes by that edge's shift.", "The defect is neutral at every Fermi level, with no level in the gap.", "At a charge of 0, it has 6 Se at 2.62 to 2.89 Å, where Sb had 6 Se at 2.64 to 3.14 Å.", "These energies put the crystal 27 meV per atom above its competing phases of other formulas, which is within the functional's error, so it is taken as level with them, which narrows the chemical potentials' range or fixes them.", "With the Fermi level at the valence-band top, the formation energy is 2.66 eV at a charge of +2. By these runs that charge is never stable, and in a larger cell the defect may not keep it."]}, "run_times": {"this_property": ["Our DFT code, r²SCAN single point, 2 runs (10 atoms): 7 s (36 k-points) and 13 s (144 k-points) on 4 vCPUs (AMD EPYC).", "Our DFT code, r²SCAN single point with band energies (10 atoms, 96 k-points, bands at 139 k-points): 12 s on 16 vCPUs (AMD EPYC).", "Our DFT code, r²SCAN single point with band energies, 2 runs (10 atoms): 13 s (72 k-points, bands at 4 k-points) and 18 s (96 k-points, bands at 40 k-points) on 4 vCPUs (AMD EPYC).", "Our DFT code, HSE06 single point with band energies (10 atoms, 72 k-points, bands at 2 k-points): 2.9 min on 16 vCPUs (AMD EPYC).", "Our DFT code, r²SCAN DFPT Γ-point phonons, permittivity and Born charges with their ground state (10 atoms, 96 k-points, further k-points of its own for the field's response): 82 s on 16 vCPUs (AMD EPYC).", "pydefect, finite-size charge corrections, 14 runs: 2 to 3 s each on 4 vCPUs, summing to 37 s.", "Its runs, timed or not, include those on the perfect crystal, and any on an element, but not those behind its hull of competing phases."]}}